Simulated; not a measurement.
{"formula": "Pd6Ag5Te", "space_group": "Immm", "property": "optical response and colour of a metal", "method": {"name": "r²SCAN", "program": "dft", "known_error": "In our tests on 21 metals, its reflectance near 633 nm missed the measured one by 4 percentage points in the median, but by 19 to 28 in copper, TiN and AuAl₂, and in an earlier test by 38 in VN."}, "notes": ["The spectrum is that of independent particles, without local fields or spin–orbit coupling. The free electrons' damping isn't calculated, but taken as 0.1 eV. The transitions between bands are smeared by 0.1 eV, and their lifetimes, which would smooth peaks and dips, are left out.", "A reflectance is a flat surface's at normal incidence, and the colour is that of its mirror reflection in daylight. They and ε are means over polarisations. The film is free-standing and has that mean ε, and the sunlight is AM1.5G. The sphere is far smaller than the wavelength, and a value for a range is a mean over photon energy.", "r²SCAN puts the filled d bands of Ag too high, so any transitions from them begin too low, in a true metal by some tenths of an eV.", "The lowest plasmon is taken as the first energy at which ε₁ rises through zero with an ε₂ under 2, or under 5 if that zero is sharp."], "structure": {"cell": {"a": 4.324, "b": 7.184, "c": 12.756}, "sites": [["Pd", "4g", 0, 0.2735, 0], ["Pd", "8l", 0, 0.235, 0.3396], ["Ag", "2b", 0, 0.5, 0.5], ["Ag", "4i", 0, 0, 0.1591], ["Ag", "4j", 0.5, 0, 0.3113], ["Te", "2c", 0.5, 0.5, 0]], "relaxed_in": "r²SCAN", "starting_structure": "a calculated one from the Alexandria database"}, "values": {"unscreened_plasma_energy_of_free_electrons_eV": 4.07, "least_unscreened_plasma_energy_over_polarisations_eV": 3.7, "polarisation_of_plasmon_and_onset": "along b", "lowest_plasmon_eV": null, "interband_onset_eV": null, "reflectance_percent": {"450 nm": 51, "550 nm": 57, "633 nm": 62, "650 nm": 62}, "permittivity_at_633_nm": {"ε1": -7.7, "ε2": 16}, "interband_ε2": {"0.5 eV": 81, "0.75 eV": 58, "1 eV": 39, "1.25 eV": 27, "1.5 eV": 23, "2 eV": 15, "3 eV": 9.3, "5 eV": 5.2}, "plasmonic_quality_−ε1/ε2_at_633_nm": 0.48, "colour_CIELAB": {"L*": 80, "a*": 1, "b*": 6, "C*": 6}, "sunlight_absorbed_by_an_opaque_piece_percent": 37, "daylight_through_a_10_nm_film_percent": 30, "width_of_hyperbolic_range_eV": 0.0, "absorption_of_a_small_sphere_in_water_um2_per_um3": {"400 to 700 nm": 22, "700 to 1350 nm": 5.0}, "mean_interband_ε2_from_800_to_2500_nm": 42}, "ground_state": {"method": "r²SCAN", "program": "dft", "energy_above_hull_meV_per_atom": 0, "magnetic_order": "none"}, "notes_on_the_results": {"notes": ["The free electrons' plasma energy is 4.07 eV (3.7 along a, 4.6 along b and 3.9 along c). The plasmon is given for light polarised along b, where the crystal conducts best. That polarisation's ε₁ first rises through zero at 6.50 eV, but with an ε₂ of 3.3 that is too damped to count as a plasmon. With such a loss a zero counts only if its width is under a fifth of its energy, and this one's width is 3.80 eV. That polarisation has no plasmon up to 24 eV.", "For light polarised along b, the ε₂ of the transitions between bands is already over 1 at 0.3 eV, the lowest energy that is looked at, so no onset is given.", "At 633 nm, depending on the polarisation, it reflects 60% along a, 63% along b and 62% along c, a contrast of 4 points by the unrounded values.", "The absorption of a small sphere of it in water has no strong, clear peak between 0.5 and 5 eV, but rises to 77 μm² per μm³ by 5 eV. The sphere's plasmon needs ε₁ near −3.5 and a small ε₂.", "From 6.03 eV to 6.62 eV, ε₁ is negative for one polarisation and positive for another. But to count as hyperbolic it has to be larger in size than ε₂ in both, and no such range is 0.05 eV wide. Within that stretch it comes nearest at 6.34 eV, where ε is 0.31 + 3.7i along a, −0.31 + 3.4i along b and −0.13 + 3.7i along c."]}, "run_times": {"this_property": ["r²SCAN single point with independent-particle optics (12 atoms, 288 k-points, 144-point k-mesh for the optics, 201 bands, k·p interpolation between the k-points): 2.5 min on 4 vCPUs (AMD EPYC)."]}}